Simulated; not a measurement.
{"formula": "Ca3NpN4", "space_group": "I4/mmm", "property": "effective masses", "method": {"name": "r²SCAN without spin–orbit coupling or phonons, as the bare bands' conductivity masses, averaged over each edge's carriers at 300 K", "program": "The DFT code and BoltzTraP2 26.3.1"}, "notes": ["A carrier's mass is the harmonic mean over directions.", "The distance to the next band is the least at one k-point, among the states within 0.1 eV of the edge.", "The moments are held in their order, which a real crystal may have lost at 300 K. Another order, even of nearly the same energy, can halve or double a heavy mass.", "Values are capped at 50 mₑ. A heavier mass is only rough, and the interpolation's noise can make it far too light.", "In reality an actinide's 5f bands are much changed by spin–orbit coupling and by correlation, which are left out, so the figures for any edge that is made of them are only a rough guide.", "The remaining notes are on the crystal's structure and ground state.", "A partly filled 5f shell has several states in r²SCAN, and a calculation can end in one that is up to 0.1 eV per atom above the lowest, with another gap and another ranking of the magnetic orders. An order of the 5f electrons can distort a crystal far more here than it really does: in our tests it strained a cubic one by 3.5%.", "The ground state's moments on neptunium are the spins alone, without the orbital moments that spin–orbit coupling brings. The real moments on neptunium, and their order, may be quite different, or they may vanish.", "r²SCAN puts the filled 5f levels of neptunium too high and the empty ones too low, so the real gap may be much wider than r²SCAN's.", "With spin–orbit coupling a gap in r²SCAN is usually too narrow, so it needn't be nearer the real one than the gap without.", "r²SCAN can choose the wrong magnetic order, or give one to a crystal that really has none."], "caution": "Some of these results are doubtful; see the notes after them.", "structure": {"cell": {"a": 4.859, "c": 9.856}, "sites": [["Ca", "2a", 0, 0, 0], ["Ca", "4d", 0, 0.5, 0.25], ["Np", "2b", 0, 0, 0.5], ["N", "4c", 0, 0.5, 0], ["N", "4e", 0, 0, 0.3]], "relaxed_in": "r²SCAN", "starting_structure": "a calculated one, made by putting other elements into a structure from the Materials Project or the Crystallography Open Database and relaxing it with the learned potential PET-OMat"}, "values": {"electron_mass_mₑ": 4.4, "electron_masses_by_direction_mₑ": {"in the ab plane": 2.9, "along c": "over 50"}, "electron_density_of_states_mass_mₑ": 11, "effective_density_of_conduction_states_at_300_K_per_cm3": 9.6e+20, "distance_to_the_next_conduction_band_of_its_spin_eV": 0.01, "hole_mass_mₑ": "over 50", "hole_masses_by_direction_mₑ": {"in the ab plane": "over 50", "along c": "over 50"}, "hole_density_of_states_mass_mₑ": 25, "effective_density_of_valence_states_at_300_K_per_cm3": 3.1e+21, "distance_to_the_next_valence_band_of_its_spin_eV": 0.1}, "ground_state": {"method": "r²SCAN", "program": "dft", "energy_above_hull_meV_per_atom": 0, "magnetic_order": "antiferromagnetic"}, "notes_on_the_results": {"notes": ["Electrons: 2.91 mₑ in the ab plane and 2000 along c, with a harmonic mean of 4.37. Their density-of-states mass, with all bands and valleys, is 11.4 mₑ. At the edge's own wavevector, the next band of its spin lies 0.29 eV higher. Among the states within 0.1 eV of the edge, that vertical distance falls to about 0.01 eV.", "Holes: 97 mₑ in the ab plane and 120 along c, with a harmonic mean of 100. Their density-of-states mass, with all bands and valleys, is 24.9 mₑ. At the edge's own wavevector, the next band of its spin lies 0.25 eV lower. Among the states within 0.1 eV of the edge, that vertical distance falls to about 0.10 eV.", "The gap of these bands, 1.44 eV, is well under HSE06's, 2.68, so their edges may be other states than the real ones, or have other shapes.", "The magnetic cell is twice as large as the crystal's primitive cell. That folds the bands, so the next band can be the same one, brought from another wavevector.", "The remaining notes are on the crystal's structure and ground state.", "The crystal's relaxation began in space group Fmm2 with 8 atoms in the primitive cell, and ended within 0.03 Å of the higher symmetry of space group I4/mmm."], "on_the_method": {"known_error": "We have no test on magnets or on bands as narrow as its electrons' and holes', whose masses depend strongly on the functional, and whose real carriers often hop as small polarons."}}, "run_times": {"this_property": ["r²SCAN single point with band energies, 5 runs (16 atoms, 216 k-points, spin-polarised): from 29 s (bands at 99 k-points) to 2.2 min (bands at 320 k-points) on 16 vCPUs, summing to 5.5 min.", "BoltzTraP2, band interpolation and Boltzmann transport (16 atoms, 20 bands, 392 irreducible k-points): 10 s on 4 vCPUs (Intel Xeon).", "Together these used 89 vCPU-minutes."]}}